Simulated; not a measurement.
{"formula": "Hg·NH3", "space_group": "Aem2", "property": "electric field gradients and quadrupole couplings", "method": {"name": "r²SCAN+rVV10", "program": "dft", "known_error": "These runs use's own PAW data, which differ from the ground state's."}, "notes": ["The gradients are for atoms at rest. Vzz is the tensor's principal value of largest size. A coupling is the size of eQVzz/h, for the isotope's tabulated quadrupole moment Q (Stone, IAEA, INDC(NDS)-0833, 2021). A site's number counts its element's sites in the structure's order.", "Spin–orbit coupling is left out, which can move the gradients at and beside Hg. In our tests it moved some heavy elements' by next to nothing, and Bi's in Bi₂Se₃ by over half.", "We haven't compared a gradient at Hg with measurement, so the known error doesn't cover it.", "Our tests had no ²H, and no ¹⁴N in a molecule. Where water or a CH₃, NH₃ or NH₄ group turns, a measured coupling is an average, and can be far smaller."], "caution": "Some of these results are doubtful; see the notes after them.", "structure": {"cell": {"a": 11.291, "b": 4.837, "c": 4.177}, "sites": [["Hg", "4c", 0.1153, 0.25, 0], ["N", "4c", 0.3813, 0.25, 0.4246], ["H", "4c", 0.4703, 0.25, 0.4646], ["H", "8d", 0.3502, 0.0813, 0.5444]], "relaxed_in": "r²SCAN+rVV10", "starting_structure": "a calculated one from the Alexandria database"}, "values": {"sites": {"Hg": {"Vzz_1e21_V_per_m2": 11.7, "asymmetry": 0.35, "Vzz_axis": "along a", "isotope": "201Hg", "quadrupole_coupling_size_MHz": 110, "highest_NQR_line_MHz": 56.0}, "N": {"Vzz_1e21_V_per_m2": -7.21, "asymmetry": 0.1, "isotope": "14N", "quadrupole_coupling_size_MHz": 3.56, "highest_NQR_line_MHz": 2.76}, "H1": {"Vzz_1e21_V_per_m2": 3.46, "asymmetry": 0.12, "isotope": "2H", "quadrupole_coupling_size_MHz": 0.239, "highest_NQR_line_MHz": 0.186}, "H2": {"Vzz_1e21_V_per_m2": 3.32, "asymmetry": 0.11, "isotope": "2H", "quadrupole_coupling_size_MHz": 0.23, "highest_NQR_line_MHz": 0.178}}}, "ground_state": {"method": "r²SCAN+rVV10", "program": "dft", "energy_above_hull_meV_per_atom": 45, "magnetic_order": "none"}, "notes_on_the_results": {"notes": ["At N, H1 and H2, a coarser mesh of k-points may change the gradient by up to a quarter, or by 0.04 × 10²¹ V/m² where it is small.", "The remaining notes are on the crystal's structure and ground state.", "The crystal's relaxation moved far from the starting structure."]}, "run_times": {"this_property": ["r²SCAN+rVV10 single point with electric field gradients (10 atoms, 3,528 k-points): 50 s on 4 vCPUs (Intel Xeon).", "r²SCAN+rVV10 single point with electric field gradients on a coarser k-mesh as a check (10 atoms, 1,800 k-points): 54 s on 4 vCPUs (Intel Xeon).", "Together these used 6.9 vCPU-minutes."]}}